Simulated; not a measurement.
{"formula": "KLiZn2Br6", "space_group": "C2/c", "property": "refractive index and optical absorption", "method": {"name": "r²SCAN+rVV10 by independent particles, moved to HSE06's gap, without excitons, local fields, phonons or spin–orbit coupling", "program": "dft", "known_error": "In our tests on 54 crystals with direct gaps over 1.2 eV, it missed the refractive index measured below the gap by 3% on average, while Abbe numbers were about a quarter too high, and absorption near the edge was often only half the measured."}, "notes": ["The onsets rest on HSE06's gap, which is too narrow in such halides, and leave out excitons, which lower a real edge and so take back part of that error. In our tests on five, that gap lay from 1.5 eV under the measured edge of absorption to 0.3 above it.", "The remaining notes are on the crystal's structure and ground state.", "The gap of a halide in r²SCAN+rVV10 is typically 25 to 35% too narrow, by our tests."], "caution": "Some of these results are doubtful; see the notes after them.", "values": {"refractive_index_at_long_wavelengths": 1.76, "electronic_permittivity": 3.08, "refractive_index_at_589_nm": 1.79, "refractive_index_at_589_nm_by_polarisation": {"along b": 1.78, "nearly perpendicular to the bc plane": 1.79, "at 7° from c": 1.8}, "birefringence_at_long_wavelengths": 0.016, "birefringence_at_589_nm": 0.018, "abbe_number": 31, "onset_of_direct_absorption_at_1_per_μm_eV": 4.72, "onset_above_band_gap_eV": 0.05, "onset_of_direct_absorption_at_10_per_μm_eV": 5.38, "direct_absorption_at_589_nm_per_μm": 0, "efficiency_of_an_ideal_solar_cell_0.5_μm_thick_by_direct_absorption_percent": 0.0}, "structure": {"cell": {"a": 13.875, "b": 12.524, "c": 7.551, "beta": 111.17}, "sites": [["K", "4e", 0, 0.147, 0.25], ["Li", "4e", 0, 0.7992, 0.25], ["Zn", "8f", 0.1933, 0.4301, 0.2031], ["Br", "8f", 0.1214, 0.0639, 0.6707], ["Br", "8f", 0.1324, 0.2635, 0.0519], ["Br", "8f", 0.1306, 0.4262, 0.4723]], "relaxed_in": "r²SCAN+rVV10", "starting_structure": "a calculated one from the Alexandria database"}, "ground_state": {"method": "r²SCAN+rVV10", "program": "dft", "energy_above_hull_meV_per_atom": 52, "magnetic_order": "none"}, "notes_on_the_results": {"notes": ["Every transition is moved up by 0.75 eV, which makes the least direct gap 4.67 eV, as in HSE06. That is also its band gap.", "The transition across r²SCAN+rVV10's least direct gap, at Γ, is allowed: its Kane energy 2|p|²/m is 2.15 eV, as a mean over polarisations. Another strong transition lies only 0.09 eV higher, and isn't counted.", "Some polarisation reaches 1 per μm at 4.68 eV, and at 4.87 eV all of them do, a spread of 0.19 eV. The first polarisation lies at 25° from a and the last at 49° from c, 88° apart.", "Up to 12 eV, the mean ε₂, smoothed by 0.1 eV, has a peak of 4.6 at 8.9 eV.", "Spin–orbit coupling, which is left out, narrows the least direct gap by 0.12 eV, and may move the onsets by as much."]}, "run_times": {"this_property": ["HSE06 single point with band energies (20 atoms, 12 k-points, bands at 4 k-points): 21 s on 16 vCPUs (Intel Xeon).", "r²SCAN+rVV10 single point with independent-particle optics (20 atoms, 32 k-points, 16-point k-mesh for the optics, 185 bands, k·p interpolation between the k-points): 39 s on 16 vCPUs (Intel Xeon).", "r²SCAN+rVV10 single point with independent-particle optics (20 atoms, 32 k-points, 1 k-point for the optics, 52 empty bands): 19 s on 16 vCPUs (Intel Xeon).", "Together these used 21 vCPU-minutes."]}}